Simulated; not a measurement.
{"formula": "MnPtGa", "space_group": "P6_3/mmc", "property": "electric field gradients and quadrupole couplings", "method": {"name": "r²SCAN", "program": "dft", "known_error": "In our tests on 74 crystals, none a known magnet or with a U, 83 quadrupole couplings lay typically 10% from the measured ones, but small ones can be far off, and in four salts with nearly degenerate d orbitals Fe's Mössbauer splittings were mostly 1.6 to 3 times too large."}, "notes": ["The gradients are for atoms at rest. Vzz is the tensor's principal value of largest size. A coupling is the size of eQVzz/h, for the isotope's tabulated quadrupole moment Q (Stone, IAEA, INDC(NDS)-0833, 2021).", "Spin–orbit coupling is left out, which can move the gradients at and beside Pt. In our tests it moved some heavy elements' by next to nothing, and Bi's in Bi₂Se₃ by over half.", "The gradients are those of the magnetic state, whose order, uneven filling of the orbitals or slight distortion can give a site a gradient or an asymmetry that the structure's symmetry forbids. Where it makes a site's atoms differ, the largest is given. An NQR line leaves out the hyperfine field of that order, which would split it.", "The remaining notes are on the crystal's structure and ground state.", "r²SCAN can give a metal moments that are too large, or that the real one lacks, and can choose the wrong order.", "r²SCAN's large moments on Mn made several metals' volumes over 5% too large in our tests."], "caution": "Some of these results are doubtful; see the notes after them.", "structure": {"cell": {"a": 4.323, "c": 5.589}, "sites": [["Mn", "2a", 0, 0, 0], ["Pt", "2c", "1/3", "2/3", 0.25], ["Ga", "2d", "1/3", "2/3", 0.75]], "relaxed_in": "r²SCAN", "starting_structure": "a measured one from the Crystallography Open Database"}, "values": {"sites": {"Mn": {"Vzz_1e21_V_per_m2": -0.95, "asymmetry": 0.0, "isotope": "55Mn", "quadrupole_coupling_size_MHz": 7.57, "highest_NQR_line_MHz": 2.27}, "Pt": {"Vzz_1e21_V_per_m2": null}, "Ga": {"Vzz_1e21_V_per_m2": 9.97, "asymmetry": 0.0, "Vzz_axis": "along c (towards a neighbouring Pt)", "isotope": "69Ga", "quadrupole_coupling_size_MHz": 41.2, "highest_NQR_line_MHz": 20.6}}}, "ground_state": {"method": "r²SCAN", "program": "dft", "energy_above_hull_meV_per_atom": 0, "magnetic_order": "ferromagnetic"}, "notes_on_the_results": {"notes": ["In 10²¹ V/m², Vzz comes out as +22.5 (asymmetry 0.00) at Pt. That isn't given as a value, since it's what is left of large parts that cancel, on which our codes have disagreed.", "By Löwdin's projections, Ga's p orbital along the axis of Vzz holds 0.76 electrons, and the two across it 0.96 each on average. These counts move charge from anions to cations, so they compare only between sites with like neighbours, and to about 0.03 electron. They can explain a change of tens of percent in a gradient, but no smaller one.", "At Mn, a coarser mesh of k-points may change the gradient by up to a quarter, or by 0.04 × 10²¹ V/m² where it is small."]}, "run_times": {"this_property": ["r²SCAN single point with electric field gradients, 2 runs (6 atoms, spin-polarised): 16 s (2,700 k-points) and 20 s (5,415 k-points) on 16 vCPUs (AMD EPYC).", "r²SCAN single point (6 atoms, 1,296 k-points, spin-polarised): 45 s on 4 vCPUs (Intel Xeon).", "Together these used 13 vCPU-minutes."]}}